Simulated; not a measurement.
{"formula": "AgZn3GaS5", "space_group": "P1", "property": "point defect", "of": {"defect": "Ni on Zn's site", "site": ["Zn", "1a", 0.0056, 0.7866, 0.407]}, "method": {"name": "DD-RSH-CAM supercell at one k-point, with the atoms held where r²SCAN left them after a search in PBEsol, and corrected for its size", "program": "VASP 6.6.1, with our DFT code for the band gap and the permittivities, and pydefect 0.10.1 for the correction", "known_error": "Only four levels of V to Ni in semiconductors were checked, which were 0.5 eV from measured ones on average and up to 1.2."}, "notes": ["Where Ni has a partly filled d or f shell, its levels are less sure, since its structures and spins come from semilocal functionals, and a hybrid too can misplace such a shell.", "An electron that might trap itself beside it wasn't sought. Only the nearest neighbours are listed, so longer bonds may be left out.", "The remaining notes are on the crystal's structure and ground state.", "r²SCAN puts Cu's and Ag's filled d levels too high, so such a compound's gap is typically 0.6 to 1.1 eV too narrow, and can close."], "caution": "Some of these results are doubtful; see the notes after them.", "values": {"host_band_gap_eV": 3.51, "stable_charges": [0], "transition_levels": []}, "structure": {"cell": {"a": 6.339, "b": 6.667, "c": 10.193, "alpha": 70.97, "beta": 90, "gamma": 89.96}, "sites": [["Ag", "1a", 0, 0, 0], ["Ag", "1a", 0.4981, 0.1329, 0.4015], ["Zn", "1a", 0.0056, 0.7866, 0.407], ["Zn", "1a", 0.0064, 0.4077, 0.1982], ["Zn", "1a", 0.497, 0.3434, 0.9973], ["Zn", "1a", 0.5087, 0.9243, 0.8072], ["Zn", "1a", 0.512, 0.5241, 0.6027], ["Zn", "1a", 1.0029, 0.596, 0.8029], ["Ga", "1a", 0.0052, 0.1915, 0.6002], ["Ga", "1a", 0.5057, 0.7268, 0.2027], ["S", "1a", 0.1007, 0.1283, 0.4016], ["S", "1a", 0.1356, 0.5154, 0.6051], ["S", "1a", 0.1349, 0.3567, 1.0011], ["S", "1a", 0.1393, 0.9303, 0.784], ["S", "1a", 0.1457, 0.7206, 0.2161], ["S", "1a", 0.6025, 0.9985, 0.0085], ["S", "1a", 0.6338, 0.6, 0.7976], ["S", "1a", 0.6369, 0.7737, 0.4], ["S", "1a", 0.6377, 0.4181, 0.1877], ["S", "1a", 0.6456, 0.1926, 0.6179]], "relaxed_in": "r²SCAN", "starting_structure": "a calculated one from the Materials Project"}, "ground_state": {"method": "r²SCAN", "program": "our DFT code", "energy_above_hull_meV_per_atom": 13, "magnetic_order": "none"}, "notes_on_the_results": {"notes": ["Charges from +4 to −2 were calculated, in a supercell of 80 atoms whose images lie 12.0 Å apart. There, at one mean-value k-point, away from Γ, VASP relaxed 36 defect structures with PBEsol, and then, with r²SCAN, the best at each charge that the defect held. A relaxation stops, often at its first step in the second functional, once it is predicted to gain under 4 meV more in the first or 8 meV in the second, and that gain is counted. One that runs out of steps may have up to 50 meV left. The size correction (after Kumagai and Oba) uses a static permittivity of 8.5 to 8.9 by axis. Of three sites it is on the one that is lowest at a charge of 0, by 0.01 and 0.08 eV in PBEsol. Its other charges were started only there, and on another site its levels may differ. Of the six sites that Zn has, only three were calculated.", "VASP then ran DD-RSH-CAM on seven of the defect's structures and on the perfect cell, with the atoms held. Those are the states that were stable in r²SCAN or might become so, with any other spin that lay lowest in PBEsol but that neither of the two could hold, and the hybrid hasn't tested any other charge. The valence-band top is the perfect cell's highest level, moved by r²SCAN's step from its k-point to the true top, and the gap of 3.5 eV is DD-RSH-CAM's by our DFT code. DD-RSH-CAM's share of exact exchange falls from 100% at short range to 18% at long range, which is the inverse of the crystal's electronic permittivity, and is half way between at 0.4 Å.", "The defect is neutral at every Fermi level, with no level found in the gap. No positive state was found to be stable in the gap (though the crossing (+1/0) lies only 0.10 eV inside the valence band). No negative state was found to be stable in the gap (though the crossing (0/−1) lies only 0.01 eV inside the conduction band).", "Counting from the valence-band top, the study from r²SCAN's energies, in HSE06's gap of 2.9 eV, has (+1/0) at 0.32 eV; (0/−1) at 1.92 eV. That puts (+1/0) 2.54 eV and (0/−1) 0.93 eV below HSE06's conduction-band bottom.", "At a charge of 0, with two unpaired electrons and 96% of the atoms' spin on one Ni, it has 4 S at 2.28 to 2.32 Å, where Zn had 4 S at 2.31 to 2.38 Å.", "In DD-RSH-CAM some of the charge is in a band at a charge of +4 and +2, so those are left out.", "At a charge of +1, DD-RSH-CAM leaves a force of 1.1 eV/Å, net of any in the perfect cell, on an atom of a localised state that misses being stable by 0.10 eV, so that state might gain up to some tenths of an eV by relaxing."]}, "run_times": {"this_property": ["Our DFT code, r²SCAN DFPT permittivity and Born charges with their ground state (20 atoms, 36 k-points, further k-points of its own for the field's response): 2.6 min on 16 vCPUs (AMD EPYC).", "Our DFT code, RPA@r²SCAN dielectric matrix at one q-point with its ground state (20 atoms, 2 k-points, 1,699 empty bands, 150 eV screening cutoff): 66 s on 16 vCPUs (AMD EPYC).", "Our DFT code, DD-RSH-CAM single point (20 atoms, 24 k-points): 6.9 min on 16 vCPUs (AMD EPYC).", "Our DFT code, r²SCAN single point (20 atoms, 24 k-points): 15 s on 4 vCPUs (AMD EPYC 9R45).", "Our DFT code, HSE06 single point (20 atoms, 24 k-points): 3.4 min on 16 vCPUs (AMD EPYC).", "Our DFT code, r²SCAN single point with band energies (20 atoms, 75 k-points, bands at 4 k-points): 51 s on 4 vCPUs (AMD EPYC 9R45).", "Our DFT code, r²SCAN DFPT Γ-point phonons, permittivity and Born charges with their ground state (20 atoms, 36 k-points, further k-points of its own for the field's response): 3.8 min on 16 vCPUs (AMD EPYC).", "pydefect, finite-size charge corrections, 43 runs: 2 to 3 s each on 4 vCPUs, summing to 98 s.", "Its runs, timed or not, include those on the perfect crystal, and the semilocal search for the defect's structures."]}}